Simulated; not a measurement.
{"property": "hyperfine couplings of a paramagnetic defect, as ESR and ENDOR would see them", "host": "wurtzite AlN", "formula": "AlN", "defect": "Li on a site of Al next to S on a site of N", "symbol": "Li_Al–S_N", "charge": 0, "spin_S": "1/2", "method": "Every coupling is calculated by DFT, and not measured, in the plane-wave PAW program VASP 6.6.1 (a patched build), with the tensors as in Szász, Hornos, Marsman and Gali (Phys. Rev. B 88, 075202). Each is under its method's name: the screened hybrid HSE06; DD-PBE0, an unscreened hybrid with a share of 1/ε∞ = 0.236 of exact exchange (with ε∞ from r²SCAN in our DFT code); the meta-GGA r²SCAN; or the GGA PBEsol. With less exact exchange a trapped carrier tends to spread further. The cell has 160 sites, on r²SCAN's lattice from our DFT code, with the Γ point alone, a cutoff of 435 eV and the PAW files Al_GW, Li_sv_GW, N and S_GW. The starting structure and the spin came from an earlier search over sites, shapes and spins, in r²SCAN and HSE06 in our DFT code. HSE06 relaxed it at that spin, aiming at forces under 0.05 eV/Å. Each method was then made self-consistent at that one structure and spin, from HSE06's orbitals. To show the one k-point's error, which is probably smaller in the hybrids, PBEsol was also run on a 2×2×2 Monkhorst–Pack mesh. The contact term includes VASP's perturbative term for the core's polarisation at N, which VASP finds with a GGA's potential in every method. It leaves out the frozen core's polarisation at Al and S. The calculation is scalar-relativistic, with no spin–orbit coupling, and so has no g shift and no orbital term. It has no vibrations either. Nuclear spins, moments and abundances are from EasySpin's table, after Stone (IAEA INDC(NDS)-0658 and 0650).", "lab_check": "For nuclei other than transition-metal guests' own, the method passed its check against 73 measured couplings of 45 centres: HSE06's median error in a coupling's size was 7%, with 65 within 30%. DD-PBE0's was 7%, r²SCAN's 10% and PBEsol's 19%. HSE06's median error in 16 measured quadrupole couplings' sizes was 8%, and 58 of 71 centres had the point group of their source's model. Signs weren't checked, and many of the measured values were read from abstracts or from others' tables. Another 8 measured centres have no finished calculation.", "known_error": "In tests in HSE06 on a few centres, the largest coupling of the atom with the most spin changed by up to 7% in a cell twice as large (5 centres, in SiC, AlN, Si₃N₄ and HfO₂), by up to 3% with a higher cutoff and finer grids (9 centres), and by under 1% when relaxed further (10). In the first two of those tests, weaker couplings changed by up to 11% and 6%. All of those were at the Γ point. For five more centres in smaller cells of InGaZnO₄, In₂O₃ and ZnO, three of them at a mean-value point, the higher cutoff and finer grids changed none by over 4%. In narrower gaps the spin reaches further, and the errors are larger: for Se⁺ in Si, in PBEsol, 512 sites on a mesh changed the nearest Si's coupling by about 20%, and a weaker one by over a factor of two. Each PAW file was tested on a few small radicals or free ions, against all-electron X2C in PySCF in the same functional, with the coupling's operator by our own code. Each isotope below has VASP's error in a for the worst test with s-like spin, and for the worst with pure p or d spin, whose a comes from polarisation alone, where there was such a test. Those errors are percentages of the all-electron HSE06 value, and a positive one lies on the side away from zero. With p or d spin, much of r²SCAN's and PBEsol's difference from HSE06 in a is this error in the core's treatment, so b and the atoms' spins compare the functionals more fairly. The field gradients weren't tested in that way. Quadrupole couplings of B, Zn, Ga, Ge and In may be somewhat off. Searching 61 defects again, with three times the random moves, found a lower state at 7 of their 183 stable charges (4%).", "definitions": "Couplings are for H = S·A·I, with the state's whole spin S, and include the sign of the isotope's magnetic moment. The isotropic part a is the contact term. The axial part b is half of the dipolar principal value of largest size, so an axial tensor has a + 2b along its axis and a − b across it. At g = 2, 28.0 MHz splits a line by 1 mT. Vzz is the electric field gradient's principal value of largest size, and η is |Vxx − Vyy|/|Vzz|. In the methods other than HSE06, b and Vzz are from the principal values whose axes lie nearest to HSE06's. An atom's spin is the net spin, in electrons, of all the space that is nearer to it than to any other atom, so a vacancy's is shared among its neighbours. The parts by angular momentum are those within its PAW sphere, which misses much of a diffuse orbital and can take in some of a neighbour's. Places are in Å from the defect's middle. They and the axes are in the Cartesian frame of the primitive cell below. A small v is a vacancy.", "notes": ["The quadrupole coupling of Al may be somewhat too small, through its PAW file.", "The quadrupole coupling of Li may be somewhat too large. "], "structure_in_HSE06": {"in_words": "One Li lies 0.46 Å from a 4-fold site of Al, with 3 N at 1.88 to 2.21 Å and 1 S at 2.17 Å. One S lies on a 4-fold site of N, with 1 Li at 2.17 Å and 3 Al at 2.19 to 2.26 Å. Those two atoms are 2.17 Å apart.", "atoms_as_element_x_y_z_spin": ["Li 0.91 0.53 0.25 0.03", "S -0.91 -0.53 -0.25 0.04", "N 2.22 -0.67 -0.36 0.01", "N 0.53 2.27 -0.36 0.01", "Al -2.78 0.43 0.35 0.00", "Al -1.03 -2.63 0.34 0.00", "N 0.51 0.29 2.41 0.74", "Al -1.01 -0.58 -2.51 0.01"]}, "spin_on_all_atoms_by_element": {"HSE06": {"Al": 0.01, "Li": 0.03, "N": 0.93, "S": 0.04}, "DD-PBE0": {"Al": 0.01, "Li": 0.03, "N": 0.92, "S": 0.04}, "r²SCAN": {"Al": 0.0, "Li": 0.03, "N": 0.93, "S": 0.04}, "PBEsol": {"Al": 0.02, "Li": 0.03, "N": 0.91, "S": 0.04}, "PBEsol on the mesh": {"Al": 0.02, "Li": 0.03, "N": 0.91, "S": 0.04}}, "isotopes": {"³³S": {"I": "3/2", "γ/2π_MHz/T": 3.272, "Q_barn": -0.0678, "natural_abundance_percent": 0.76, "tests_on_radicals": {"with s-like spin": {"all_electron_a_in_HSE06_MHz": 230, "VASP's_error_percent": {"HSE06": 1, "r²SCAN": -3, "PBEsol": 3}}, "with pure p spin": {"all_electron_a_in_HSE06_MHz": 34.3, "VASP's_error_percent": {"HSE06": -1, "r²SCAN": -18, "PBEsol": 18}}, "VASP's_error_in_b_in_HSE06_percent": 0}}, "⁷Li": {"I": "3/2", "γ/2π_MHz/T": 16.548, "Q_barn": -0.04, "natural_abundance_percent": 92.41, "tests_on_radicals": {"with s-like spin": {"all_electron_a_in_HSE06_MHz": 385, "VASP's_error_percent": {"HSE06": -5, "r²SCAN": -7, "PBEsol": -4}}}}, "¹⁴N": {"I": "1", "γ/2π_MHz/T": 3.078, "Q_barn": 0.02044, "natural_abundance_percent": 99.632, "tests_on_radicals": {"with s-like spin": {"all_electron_a_in_HSE06_MHz": 127, "VASP's_error_percent": {"HSE06": 2, "r²SCAN": 13, "PBEsol": 5}}, "with pure p spin": {"all_electron_a_in_HSE06_MHz": 26.2, "VASP's_error_percent": {"HSE06": 6, "r²SCAN": 67, "PBEsol": 22}}, "VASP's_error_in_b_in_HSE06_percent": 3}}, "²⁷Al": {"I": "5/2", "γ/2π_MHz/T": 11.103, "Q_barn": 0.1466, "natural_abundance_percent": 100.0, "tests_on_radicals": {"with s-like spin": {"all_electron_a_in_HSE06_MHz": 640, "VASP's_error_percent": {"HSE06": -1, "r²SCAN": -5, "PBEsol": 0}}, "with pure p spin": {"all_electron_a_in_HSE06_MHz": -118, "VASP's_error_percent": {"HSE06": 4, "r²SCAN": 11, "PBEsol": -4}}, "VASP's_error_in_b_in_HSE06_percent": 0}}}, "about_the_shells": "No symmetry was imposed on the runs. The approximate point group has those of the crystal's operations that keep the nearby atoms within 0.07 Å (0.2 Å in a flexible network, if its bonds match), and the main spins and their couplings within 15%, in HSE06 or on a mesh if one was run. Spins and tensors are averaged over it, since the supercell and its k-point often have less symmetry than the defect. Where they split like nuclei by more than that, the group found is too low. A shell is the nuclei of one element that lie about as far from the defect's middle and whose principal values match within about 5% of the largest, by symmetry or by chance. Its values are their mean, and its place, neighbours and axis are those of one of them. Only the defect's own atoms, those with the most spin and the most strongly coupled are given, and none that lies nearly as close to the defect's image in the next cell. The values are for one frozen structure, whose spin can be gathered on fewer atoms than ESR finds. A real centre that hops or tunnels between like distortions shows their average, and one on another of the host's sites may differ.", "approximate_point_group": "Cs", "shells": [{"nucleus": "³³S", "count": 1, "role": "the defect's own", "place_Å": "-0.91 -0.53 -0.25", "from_the_nearest_atom_with_the_most_spin_Å": 3.12, "neighbours": "1 Li at 2.17 Å and 3 Al at 2.19 to 2.26 Å", "spin_on_each_atom": {"HSE06": 0.04, "DD-PBE0": 0.04, "r²SCAN": 0.042, "PBEsol": 0.042, "PBEsol on the mesh": 0.043}, "spin_in_its_sphere_in_HSE06": {"s": 0.003, "p": 0.028, "d": 0.001}, "isotropic_a_MHz": {"HSE06": 11.9, "DD-PBE0": 11.8, "r²SCAN": 11.8, "PBEsol": 5.0, "PBEsol on the mesh": 5.14}, "axial_b_MHz": {"HSE06": 4.64, "DD-PBE0": 4.66, "r²SCAN": 4.78, "PBEsol": 4.69, "PBEsol on the mesh": 4.79}, "principal_values_in_HSE06_MHz": [21.2, 7.3, 7.24], "axis_of_b_in_HSE06": "0.56 0.32 0.76", "quadrupole_coupling_eQVzz/h_MHz": {"HSE06": 6.18, "DD-PBE0": 6.18, "r²SCAN": 6.32, "PBEsol": 7.06, "PBEsol on the mesh": 6.64}, "η_in_HSE06": 0.54}, {"nucleus": "⁷Li", "count": 1, "role": "the defect's own", "place_Å": "0.91 0.53 0.25", "from_the_nearest_atom_with_the_most_spin_Å": 2.21, "neighbours": "3 N at 1.88 to 2.21 Å and 1 S at 2.17 Å", "spin_on_each_atom": {"HSE06": 0.03, "DD-PBE0": 0.03, "r²SCAN": 0.026, "PBEsol": 0.026, "PBEsol on the mesh": 0.027}, "spin_in_its_sphere_in_HSE06": {"p": 0.003}, "isotropic_a_MHz": {"HSE06": -2.85, "DD-PBE0": -2.91, "PBEsol": -5.52, "PBEsol on the mesh": -5.62}, "axial_b_MHz": {"HSE06": 3.35, "DD-PBE0": 3.34, "r²SCAN": 3.16, "PBEsol": 2.53, "PBEsol on the mesh": 2.58}, "principal_values_in_HSE06_MHz": [-6.33, -6.07, 3.85], "axis_of_b_in_HSE06": "-0.18 -0.10 0.98", "quadrupole_coupling_eQVzz/h_MHz": {"HSE06": 0.44, "DD-PBE0": 0.44, "r²SCAN": 0.42, "PBEsol": 0.39, "PBEsol on the mesh": 0.39}, "η_in_HSE06": 0.51}, {"nucleus": "¹⁴N", "count": 1, "role": "the one with the most spin in HSE06", "place_Å": "0.51 0.29 2.41", "neighbours": "3 Al at 1.89 to 1.90 Å and 1 Li at 2.21 Å", "spin_on_each_atom": {"HSE06": 0.743, "DD-PBE0": 0.74, "r²SCAN": 0.693, "PBEsol": 0.546, "PBEsol on the mesh": 0.558}, "spin_in_its_sphere_in_HSE06": {"s": 0.017, "p": 0.492}, "isotropic_a_MHz": {"HSE06": 21.5, "DD-PBE0": 20.9, "r²SCAN": 41.6, "PBEsol": 13.4, "PBEsol on the mesh": 13.8}, "core's_part_of_a_in_HSE06_MHz": -34.8, "axial_b_MHz": {"HSE06": 35.2, "DD-PBE0": 35.1, "r²SCAN": 33.5, "PBEsol": 25.6, "PBEsol on the mesh": 26.3}, "principal_values_in_HSE06_MHz": [91.9, -13.6, -13.6], "axis_of_b_in_HSE06": "0.07 0.04 1.00", "quadrupole_coupling_eQVzz/h_MHz": {"HSE06": 5.39, "DD-PBE0": 5.38, "r²SCAN": 4.97, "PBEsol": 3.77, "PBEsol on the mesh": 3.87}, "η_in_HSE06": 0.01}, {"nucleus": "²⁷Al", "count": 2, "place_Å": "2.12 -0.64 2.74", "from_the_nearest_atom_with_the_most_spin_Å": 1.9, "neighbours": "4 N at 1.87 to 1.90 Å", "spin_on_each_atom": {"HSE06": -0.002, "DD-PBE0": -0.002, "r²SCAN": -0.004, "PBEsol": 0.0, "PBEsol on the mesh": 0.0}, "spin_in_its_sphere_in_HSE06": {"s": -0.003, "p": -0.005, "d": 0.004}, "isotropic_a_MHz": {"HSE06": -27.2, "DD-PBE0": -27.0, "r²SCAN": -26.5, "PBEsol": -19.6, "PBEsol on the mesh": -19.9}, "axial_b_MHz": {"HSE06": 1.2, "DD-PBE0": 1.2, "r²SCAN": 0.9, "PBEsol": 0.79, "PBEsol on the mesh": 0.84}, "principal_values_in_HSE06_MHz": [-28.9, -27.9, -24.8], "axis_of_b_in_HSE06": "0.85 -0.53 0.05", "quadrupole_coupling_eQVzz/h_MHz": {"HSE06": 5.51, "DD-PBE0": 5.51, "r²SCAN": 5.2, "PBEsol": 5.01, "PBEsol on the mesh": 5.01}, "η_in_HSE06": 0.46}, {"nucleus": "²⁷Al", "count": 1, "place_Å": "-1.10 -0.64 2.75", "from_the_nearest_atom_with_the_most_spin_Å": 1.89, "neighbours": "4 N at 1.89 to 1.90 Å", "spin_on_each_atom": {"HSE06": -0.004, "DD-PBE0": -0.004, "r²SCAN": -0.006, "PBEsol": -0.001, "PBEsol on the mesh": -0.002}, "spin_in_its_sphere_in_HSE06": {"s": -0.003, "p": -0.006, "d": 0.003}, "isotropic_a_MHz": {"HSE06": -25.8, "DD-PBE0": -25.6, "r²SCAN": -24.9, "PBEsol": -18.1, "PBEsol on the mesh": -18.8}, "axial_b_MHz": {"HSE06": 0.69, "DD-PBE0": 0.69, "r²SCAN": 0.47, "PBEsol": 0.56, "PBEsol on the mesh": 0.58}, "principal_values_in_HSE06_MHz": [-26.8, -26.2, -24.4], "axis_of_b_in_HSE06": "0.87 0.50 -0.01", "quadrupole_coupling_eQVzz/h_MHz": {"HSE06": 3.69, "DD-PBE0": 3.69, "r²SCAN": 3.51, "PBEsol": 3.36, "PBEsol on the mesh": 3.35}, "η_in_HSE06": 0.18}, {"nucleus": "¹⁴N", "count": 2, "place_Å": "2.07 -0.60 4.64", "from_the_nearest_atom_with_the_most_spin_Å": 2.87, "neighbours": "4 Al at 1.89 to 1.90 Å", "spin_on_each_atom": {"HSE06": 0.049, "DD-PBE0": 0.049, "r²SCAN": 0.054, "PBEsol": 0.057, "PBEsol on the mesh": 0.057}, "spin_in_its_sphere_in_HSE06": {"s": 0.002, "p": 0.036}, "isotropic_a_MHz": {"HSE06": 4.04, "DD-PBE0": 3.98, "r²SCAN": 5.03, "PBEsol": 2.65, "PBEsol on the mesh": 2.53}, "core's_part_of_a_in_HSE06_MHz": -2.62, "axial_b_MHz": {"HSE06": 2.81, "DD-PBE0": 2.82, "r²SCAN": 3.08, "PBEsol": 3.02, "PBEsol on the mesh": 3.02}, "principal_values_in_HSE06_MHz": [9.66, 1.26, 1.21], "axis_of_b_in_HSE06": "0.51 -0.30 0.81", "quadrupole_coupling_eQVzz/h_MHz": {"HSE06": 0.25, "DD-PBE0": 0.25, "r²SCAN": 0.27, "PBEsol": 0.28, "PBEsol on the mesh": 0.26}, "η_in_HSE06": 0.33}, {"nucleus": "²⁷Al", "count": 1, "place_Å": "0.51 0.29 5.22", "from_the_nearest_atom_with_the_most_spin_Å": 2.82, "neighbours": "4 N at 1.89 to 1.90 Å", "spin_on_each_atom": {"HSE06": -0.003, "DD-PBE0": -0.003, "r²SCAN": -0.004, "PBEsol": -0.001, "PBEsol on the mesh": -0.001}, "spin_in_its_sphere_in_HSE06": {"s": 0.001, "p": -0.002, "d": -0.001}, "isotropic_a_MHz": {"HSE06": 6.39, "DD-PBE0": 6.57, "r²SCAN": 6.66, "PBEsol": 6.65, "PBEsol on the mesh": 7.91}, "axial_b_MHz": {"HSE06": 0.39, "DD-PBE0": 0.39, "r²SCAN": 0.38, "PBEsol": 0.44, "PBEsol on the mesh": 0.46}, "principal_values_in_HSE06_MHz": [7.17, 6.0, 6.0], "axis_of_b_in_HSE06": "-0.03 -0.02 1.00", "quadrupole_coupling_eQVzz/h_MHz": {"HSE06": 1.56, "DD-PBE0": 1.56, "r²SCAN": 1.64, "PBEsol": 1.77, "PBEsol on the mesh": 1.72}, "η_in_HSE06": 0.15}, {"nucleus": "¹⁴N", "count": 1, "place_Å": "-1.06 -0.61 4.65", "from_the_nearest_atom_with_the_most_spin_Å": 2.88, "neighbours": "4 Al at 1.89 to 1.90 Å", "spin_on_each_atom": {"HSE06": 0.035, "DD-PBE0": 0.035, "r²SCAN": 0.04, "PBEsol": 0.043, "PBEsol on the mesh": 0.044}, "spin_in_its_sphere_in_HSE06": {"s": 0.001, "p": 0.026}, "isotropic_a_MHz": {"HSE06": 2.54, "DD-PBE0": 2.48, "r²SCAN": 3.25, "PBEsol": 1.64, "PBEsol on the mesh": 1.54}, "core's_part_of_a_in_HSE06_MHz": -1.91, "axial_b_MHz": {"HSE06": 2.09, "DD-PBE0": 2.1, "r²SCAN": 2.32, "PBEsol": 2.34, "PBEsol on the mesh": 2.39}, "principal_values_in_HSE06_MHz": [6.72, 0.47, 0.43], "axis_of_b_in_HSE06": "-0.51 -0.30 0.81", "quadrupole_coupling_eQVzz/h_MHz": {"HSE06": 0.1, "DD-PBE0": 0.1, "r²SCAN": 0.12, "PBEsol": 0.16, "PBEsol on the mesh": 0.14}, "η_in_HSE06": 0.49}], "agreement_between_methods": {"about": "Each is against HSE06. The overlap is 1 − Σ|s − s′|/Σ(|s| + |s′|) over all atoms, and is 1 where their spins are the same. The counts and the mean are over the shells above that have a principal value of 5 MHz or more in HSE06, and the mean is of the changes' sizes, in the principal value whose axis lies nearest to that of HSE06's largest. DD-PBE0 has nearly HSE06's share of exact exchange in this host, so their agreement is little test.", "DD-PBE0": {"overlap_of_the_atoms'_spins": 1.0, "shells_with_the_same_sign_of_a": "8 of 8", "same_strongest_shell": true, "mean_change_in_the_largest_principal_value_percent": 1}, "r²SCAN": {"overlap_of_the_atoms'_spins": 0.94, "shells_with_the_same_sign_of_a": "7 of 7", "same_strongest_shell": true, "mean_change_in_the_largest_principal_value_percent": 9}, "PBEsol": {"overlap_of_the_atoms'_spins": 0.8, "shells_with_the_same_sign_of_a": "8 of 8", "same_strongest_shell": true, "mean_change_in_the_largest_principal_value_percent": 20}}, "host_crystal": {"space_group": "P6_3mc", "primitive_cell_Å": ["3.1071 0.0000 0.0000", "-1.5536 2.6908 0.0000", "0.0000 0.0000 4.9789"], "supercell_matrix": [[-4, 0, 0], [1, -2, 2], [2, 5, 0]], "nearest_image_Å": 12.4}, "run_times": ["a rough start in PBEsol or PBEsol+U, an HSE06 relaxation, and the couplings in HSE06 and then in the three other methods, and in PBEsol on a mesh, in VASP (160 atoms): 2,661 s on 16 vCPUs (Intel Xeon)."]}